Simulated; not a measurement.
{"formula": "CuBSeS", "space_group": "Cc", "property": "point defect", "of": {"defect": "B vacancy"}, "method": {"name": "HSE06 supercell at one k-point, with the atoms held where r²SCAN left them after a search in PBEsol, and corrected for its size", "program": "VASP 6.6.1, with our DFT code for the band gap and the permittivities, and pydefect 0.10.1 for the correction"}, "notes": ["Charges from +3 to −3 were calculated, in a supercell of 64 atoms whose images lie 10.3 Å apart. There, at one mean-value k-point, away from Γ, VASP relaxed 43 defect structures with PBEsol, and then, with r²SCAN, the best at each charge that the defect held. A relaxation stops, often at its first step in the second functional, once it is predicted to gain under 4 meV more in the first or 8 meV in the second, and that gain is counted. One that runs out of steps may have up to 50 meV left. The size correction (after Kumagai and Oba) uses a static permittivity of 9.3 to 9.8 by axis.", "At a charge of −1 or above, the vacancy's holes can bond the anions around it in many ways. So further starting structures brought those anions together, or moved one towards the empty site. The most promising new structures, if any, were also relaxed in r²SCAN, and count where it finds them clearly lower. A still lower one isn't ruled out.", "The remaining notes are on the crystal's structure and ground state.", "r²SCAN puts Cu's and Ag's filled d levels too high, so such a compound's gap is typically 0.6 to 1.1 eV too narrow, and can close."], "caution": "Some of these results are doubtful; see the notes after them.", "values": {"host_band_gap_eV": 2.37, "stable_charges": null, "transition_levels": [{"charges": "0/-2", "above_valence_band_eV": null, "below_conduction_band_eV": null}, {"charges": "-2/-3", "above_valence_band_eV": null, "below_conduction_band_eV": null}]}, "structure": {"cell": {"a": 7.272, "b": 7.272, "c": 5.846, "beta": 127.08}, "sites": [["Cu", "4a", 0, 0.137, 0], ["B", "4a", 0.0228, 0.385, 0.5011], ["Se", "4a", 0.165, 0.1479, 0.7502], ["S", "4a", 0.1161, 0.4019, 0.2516]], "relaxed_in": "r²SCAN", "starting_structure": "a calculated one from the Open Quantum Materials Database"}, "ground_state": {"method": "r²SCAN", "program": "our DFT code", "energy_above_hull_meV_per_atom": 35, "magnetic_order": "none"}, "notes_on_the_results": {"notes": ["VASP then ran HSE06 on five of the defect's structures and on the perfect cell, with the atoms held. Those are the states that were stable in r²SCAN or might become so, and the hybrid hasn't tested any other charge. The valence-band top is the perfect cell's highest level, moved by r²SCAN's step from its k-point to the true top, and the gap of 2.4 eV is HSE06's by our DFT code.", "At a charge of −1 it was run only without spin, between two states that have spin. So a lower state there may have been missed, and the level that skips it isn't settled.", "A charge of +1 isn't counted, since its last carriers are probably the band's own, which only so small a cell holds near the defect.", "A carrier is widely spread in the hybrid. In so small a cell its exchange with itself and the size correction then make its level too deep, so that isn't settled. In our tests such acceptors came out 0.15 to 0.35 eV deeper than measured.", "As the Fermi level rises through the gap, the defect's charge seems to go from +1 to 0, then −2, then −3. (+1/0) isn't settled, and came out 0.08 eV above the valence-band top and 2.29 eV below the conduction-band bottom. (0/−2) isn't settled, and came out 0.40 eV above the valence-band top and 1.98 eV below the conduction-band bottom. It takes more than one electron at once (negative U), and there the charge −1 lies 0.23 eV higher. (−2/−3) isn't settled, and came out 1.19 eV above the valence-band top and 1.18 eV below the conduction-band bottom.", "Counting from the valence-band top, the study from r²SCAN's energies, in the same gap, has (0/−1) at 0.30 eV; (−1/−2) at 0.68 eV; (−2/−3) at 0.89 eV.", "At a charge of −3, its 2 nearest S (at first 1.95 Å away) move about 0.1 Å outwards, and its 2 nearest Se (at first 2.09 Å away) move by under 0.05 Å on average. At a charge of −2, with one unpaired electron, its 2 nearest S (at first 1.95 Å away) move about 0.1 Å outwards, and its 2 nearest Se (at first 2.09 Å away) move by under 0.05 Å on average. At a charge of 0, with one unpaired electron and 47% of the atoms' spin on one S, one Se and one Cu, its 2 nearest S (at first 1.95 Å away) move about 0.1 Å outwards, and its 2 nearest Se (at first 2.09 Å away) move by up to 0.4 Å inwards, and two Se have formed a bond of 2.53 Å. At a charge of +1, its 2 nearest S (at first 1.95 Å away) move about 0.1 Å outwards, and its 2 nearest Se (at first 2.09 Å away) move by up to 0.5 Å inwards, and two Se have formed a bond of 2.50 Å.", "At a charge of 0, HSE06 leaves a force of 0.9 eV/Å, net of any in the perfect cell, on an atom, so that state might gain up to some tenths of an eV by relaxing. At a charge of +1 and −2 a carrier has a wide orbital, which in so small a cell gains up to 0.13 eV too much by exchange with itself, so it may be bound that much less."], "on_the_method": {"known_error": "This sort of defect wasn't checked systematically, but donors' levels deeper than 0.1 eV were 0.3 eV from measured ones on average, and anion vacancies' 0.5 eV."}}, "run_times": {"this_property": ["Our DFT code, r²SCAN single point (8 atoms, 75 k-points): 12 s on 4 vCPUs (AMD EPYC).", "Our DFT code, HSE06 single point with band energies (8 atoms, 75 k-points, bands at 2 k-points): 49 s on 16 vCPUs (AMD EPYC).", "Our DFT code, r²SCAN single point with band energies (8 atoms, 150 k-points, bands at 4 k-points): 15 s on 4 vCPUs (AMD EPYC).", "Our DFT code, r²SCAN DFPT Γ-point phonons, permittivity and Born charges with their ground state (8 atoms, 120 k-points, further k-points of its own for the field's response): 44 s on 16 vCPUs (AMD EPYC).", "pydefect, finite-size charge corrections, 50 runs: 2 to 4 s each on 4 vCPUs, summing to 1.8 min.", "Its runs, timed or not, include those on the perfect crystal, and the semilocal search for the defect's structures."]}}